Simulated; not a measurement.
{"formula": "La2Mg4RuIr", "space_group": "Amm2", "property": "relaxed structure and formation energy", "method": {"name": "r²SCAN", "program": "dft", "known_error": "On alloys and other crystals with few anions or none in our tests, it missed measured formation enthalpies by 0.05 eV per atom and volumes by 1.5% on average. Its competing phases and elements may have used any of our builds. Put on one zero, their energies agreed within 0.13 meV per atom in nine of ten, but about one magnetic run in fifty ended in another state."}, "notes": ["The values with spin–orbit coupling rest on a further run, with no atom moved. All the others leave it out.", "The hull is built from a list of measured and predicted phases of these elements, in the same method. Most of those were relaxed by a learned potential and then loosely by DFT, which in a few left the potential's cell as it was.", "In our tests the cohesive energies of 22 transition metals missed by 0.4 eV per atom on average, and a compound carries its elements' errors in proportion.", "The states at the Fermi level are averaged over about 0.1 eV.", "A label such as La1 counts that element's sites, in the structure's order.", "Our list of phases has no other structure of this formula, so none was compared."], "caution": "Some of these results are doubtful; see the notes after them.", "structure": {"cell": {"a": 8.131, "b": 4.445, "c": 10.23}, "sites": [["La", "2a", 0, 0, 0], ["La", "2b", 0.5, 0, 0.1014], ["Mg", "4c", 0.1968, 0, 0.7064], ["Mg", "4c", 0.3061, 0, 0.3834], ["Ru", "2a", 0, 0, 0.2348], ["Ir", "2b", 0.5, 0, 0.8302]], "relaxed_in": "r²SCAN", "before_relaxation": {"source": "a calculated one from the Open Quantum Materials Database", "space_group": "Amm2", "cell": {"a": 8.506, "b": 4.245, "c": 10.213}, "sites": [["La", "2a", 0, 0, 0], ["La", "2b", 0.5, 0, 0.1233], ["Mg", "4c", 0.1947, 0, 0.7175], ["Mg", "4c", 0.306, 0, 0.4033], ["Ru", "2a", 0, 0, 0.2852], ["Ir", "2b", 0.5, 0, 0.8324]]}}, "values": {"formation_energy_eV_per_atom": -0.335, "energy_above_hull_meV_per_atom": 23, "cohesive_energy_eV_per_atom": 3.85, "band_gap_eV": 0.0, "states_at_fermi_level_per_eV_per_atom": 0.76, "unenhanced_sommerfeld_coefficient_mJ_per_K2_per_mol_of_atoms": 1.78, "density_g_per_cm3": 6.0, "volume_Å3_per_atom": 23.11, "magnetic_order": "none", "formation_energy_with_spin_orbit_eV_per_atom": -0.327, "band_gap_with_spin_orbit_eV": 0.0, "states_at_fermi_level_with_spin_orbit_per_eV_per_atom": 0.74, "dimensions_of_bonding": 3, "is_polar": true, "nearest_neighbours_Å": {"La–Ru": 2.4, "Mg–Ru": 2.75, "La–Ir": 2.77, "Mg–Ir": 2.77}, "neighbours": {"La1": "3 Ru (1 at 2.40 and 2 at 3.51 Å) and 10 Mg (2 at 3.40, 4 at 3.46 and 4 at 3.54 Å)", "La2": "3 Ir (1 at 2.77 and 2 at 3.23 Å) and 10 Mg (2 at 3.29, 4 at 3.49 and 4 at 3.52 Å)", "Mg1": "2 Ru at 2.75 Å, 1 Ir at 2.77 Å, 4 Mg (2 at 3.00, 1 at 3.20 and 1 at 3.42 Å) and 5 La (1 at 3.40, 2 at 3.46 and 2 at 3.49 Å)", "Mg2": "2 Ir at 2.78 Å, 1 Ru at 2.92 Å, 4 Mg (2 at 3.00, 1 at 3.15 and 1 at 3.42 Å) and 5 La (1 at 3.29, 2 at 3.52 and 2 at 3.54 Å)", "Ru": "3 La (1 at 2.40 and 2 at 3.51 Å) and 6 Mg (4 at 2.75 and 2 at 2.92 Å)", "Ir": "6 Mg (2 at 2.77 and 4 at 2.78 Å) and 3 La (1 at 2.77 and 2 at 3.23 Å)"}, "lowest_mixture_of_other_formulas": [{"formula": "LaMgIr", "space_group": "Pnma", "share_of_atoms": 0.375, "formation_energy_eV_per_atom": -0.656, "structure_is_by_analogy": true}, {"formula": "LaMg4Ru", "space_group": "Pmma", "share_of_atoms": 0.375, "formation_energy_eV_per_atom": -0.157, "structure_is_from": "Alexandria"}, {"formula": "LaMg2Ru", "space_group": "Pnma", "share_of_atoms": 0.25, "formation_energy_eV_per_atom": -0.213, "structure_is_by_analogy": true}], "energy_above_that_mixture_meV_per_atom": 23}, "notes_on_the_results": {"notes": ["DFT reaches this structure both by itself and after a learned potential has taken the relaxation's first steps. No distortion of lower symmetry was looked for, except any that an order of spins or orbitals brings, so the crystal may be unstable against one.", "The crystal's relaxation moved far from the starting structure.", "The formation energy is relative to double hcp La, hcp Mg, hcp Ru and fcc Ir.", "No lower state came from starting with parallel spins."]}, "run_times": {"relaxation_and_ground_state": ["The learned potential PET-MAD, first guess at the structure, which DFT may not use (8 atoms): 12 s on 4 vCPUs (AMD EPYC).", "r²SCAN single point, 6 runs (8 atoms): from 18 s (240 k-points, light settings) to 39 s (72 k-points, spin-polarised) on 4 vCPUs (AMD EPYC), summing to 2.6 min.", "r²SCAN relaxation, 2 runs (8 atoms): 18 s (240 k-points, 7 steps) and 22 s (480 k-points, 5 steps) on 16 vCPUs (AMD EPYC).", "r²SCAN relaxation (8 atoms, 80 k-points, 9 steps): 24 s on 4 vCPUs (AMD EPYC).", "r²SCAN single point with band energies (8 atoms, 240 k-points, bands at 222 k-points): 16 s on 16 vCPUs (AMD EPYC).", "r²SCAN single point with density of states (8 atoms, 108 k-points, 864-point k-mesh for the density of states): 19 s on 4 vCPUs (AMD EPYC).", "r²SCAN+SOC single point with density of states (8 atoms, 108 k-points, 864-point k-mesh for the density of states): 30 s on 16 vCPUs (AMD EPYC).", "Together these used 37 vCPU-minutes."]}}